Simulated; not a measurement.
{"formula": "SrMgCo2F8", "space_group": "P2/m", "property": "relaxed structure and formation energy", "method": {"name": "r²SCAN+U (U = 2.3 eV on Co)", "program": "dft", "known_error": "On oxides and halides with a U in our tests, it missed measured formation enthalpies by 0.03 eV per atom and volumes by 1% on average. Its competing phases and elements may have used one too. Put on one zero, their energies agreed within 0.13 meV per atom in nine of ten, but about one magnetic run in fifty ended in another state."}, "notes": ["A learned potential took the relaxation's first steps, and DFT finished it. No distortion of lower symmetry was looked for, except any that an order of spins or orbitals brings, so the crystal may be unstable against one.", "The hull is built from a list of measured and predicted phases of these elements, in the same method. Most of those were relaxed by a learned potential and then loosely by DFT, which in a few left the potential's cell as it was.", "The energies of the metals with a U, and of O₂, F₂ and Cl₂, each have a shift that is fitted to measured formation enthalpies.", "In our tests on fluorides of Cr and Co, the method favoured the metal's higher valence by about 0.2 eV per metal atom, which bears on the energy above the hull.", "A label such as F1 counts that element's sites, in the structure's order.", "The formation energy is relative to fcc Sr (ferromagnetic in r²SCAN, unlike the real metal; the moments lower that metal by about 8 meV per Sr atom), hcp Mg, Co's fitted energy and F₂'s fitted energy.", "Our list of phases has no other structure of this formula, so none was compared.", "Its gap is called direct or indirect in the zone of the magnetic cell, which is twice as large as the crystal's primitive cell and folds its bands.", "In our tests on five chlorides and bromides, the gap in r²SCAN with a U was up to 1.5 eV too narrow. We have tested no fluoride, whose gap may be several eV too narrow.", "r²SCAN+U can choose the wrong magnetic order, or give one to a crystal that really has none."], "caution": "Some of these results are doubtful; see the notes after them.", "structure": {"cell": {"a": 4.799, "b": 6.686, "c": 4.887, "beta": 92.13}, "sites": [["Sr", "1a", 0, 0, 0], ["Mg", "1b", 0, 0.5, 0], ["Co", "2l", 0.5, 0.2657, 0.5], ["F", "2m", 0.3681, 0, 0.7], ["F", "2n", 0.3136, 0.5, 0.714], ["F", "4o", 0.1864, 0.2878, 0.2207]], "relaxed_in": "r²SCAN+U (U = 2.3 eV on Co)", "before_relaxation": {"source": "a calculated one from the Alexandria database", "space_group": "P2/m", "cell": {"a": 4.903, "b": 6.746, "c": 4.948, "beta": 92.37}, "sites": [["Sr", "1a", 0, 0, 0], ["Mg", "1b", 0, 0.5, 0], ["Co", "2l", 0.5, 0.2654, 0.5], ["F", "2m", 0.3429, 0, 0.6797], ["F", "2n", 0.3043, 0.5, 0.7029], ["F", "4o", 0.1992, 0.2865, 0.2096]]}}, "values": {"formation_energy_eV_per_atom": -3.129, "energy_above_hull_meV_per_atom": 79, "band_gap_eV": 4.03, "gap_is_direct": true, "least_direct_gap_eV": 4.03, "density_g_per_cm3": 4.05, "volume_Å3_per_atom": 13.06, "magnetic_order": "antiferromagnetic", "kind_of_order_is_decided_in_this_method": true, "net_moment_μB_per_formula_unit": 0.0, "dimensions_of_bonding": 3, "is_polar": false, "nearest_neighbours_Å": {"Mg–F": 1.98, "Co–F": 2.0, "Sr–F": 2.34}, "neighbours": {"Sr": "6 F (2 at 2.34 and 4 at 2.37 Å) [SrF₆ octahedron, angles 71 to 109°]", "Mg": "6 F (4 at 1.98 and 2 at 2.09 Å) [MgF₆ octahedron]", "Co": "6 F (2 at 2.00, 2 at 2.10 and 2 at 2.14 Å) [CoF₆ octahedron, angles 67 to 105°]", "F1": "2 Co at 2.14 Å and 1 Sr at 2.34 Å", "F2": "1 Mg at 2.09 Å and 2 Co at 2.10 Å", "F3": "1 Mg at 1.98 Å, 1 Co at 2.00 Å and 1 Sr at 2.37 Å"}, "shortest_distances_of_other_pairs_Å": {"Co–Co": 3.13, "Sr–Mg": 3.34, "Mg–Co": 3.71, "Sr–Co": 3.8}, "lowest_mixture_of_other_formulas": [{"formula": "CoF2", "space_group": "P4_2/mnm", "share_of_atoms": 0.5, "formation_energy_eV_per_atom": -2.363, "structure_is_from": "the Materials Project"}, {"formula": "MgF2", "space_group": "P4_2/mnm", "share_of_atoms": 0.25, "formation_energy_eV_per_atom": -3.849, "structure_is_from": "the Materials Project"}, {"formula": "SrF2", "space_group": "Fm-3m", "share_of_atoms": 0.25, "formation_energy_eV_per_atom": -4.254, "structure_is_from": "the Materials Project"}], "energy_above_that_mixture_meV_per_atom": 79}, "notes_on_the_results": {"notes": ["Through its 6 F, Sr shares edges with 2 Mg, and corners with 8 Co. Through its 6 F, Mg shares edges with 2 Sr, and corners with 8 Co. Through its 6 F, Co shares edges with 2 Co, and corners with 4 Sr and 4 Mg.", "Occupations of the d shells' natural orbitals, out of 1 for each spin, with U = 2.3 eV on Co: Co, majority 1.00 × 5 and minority 1.00 × 2, 0.09, 0.07, 0.03.", "The electrons with a U may settle in several states, and this is the lowest that a search found in this cell."]}, "run_times": {"relaxation_and_ground_state": ["The learned potential PET-OMat, first guess at the structure, which DFT may not use (12 atoms): 9 s on 4 vCPUs (Intel Xeon).", "r²SCAN+U single point, 19 runs: from 8 s (12 atoms, 60 k-points, light settings) to 27 s (24 atoms, 30 k-points, spin-polarised, light settings) on 4 vCPUs (AMD EPYC), summing to 6.3 min.", "r²SCAN+U single point, 11 runs (spin-polarised): from 9 s (24 atoms, 36 k-points, light settings) to 41 s (24 atoms, 120 k-points) on 16 vCPUs (AMD EPYC), summing to 3.0 min.", "r²SCAN+U search for the lowest filling of the orbitals, 2 runs (spin-polarised, light settings): 25 s (24 atoms, 12 k-points) and 4.0 min (12 atoms, 20 k-points) on 4 vCPUs (AMD EPYC).", "r²SCAN+U relaxation (12 atoms, 60 k-points, spin-polarised, 8 steps): 17 s on 16 vCPUs (AMD EPYC).", "r²SCAN+U single point with band energies, 2 runs (24 atoms, 120 k-points, spin-polarised): 21 s (bands at 20 k-points) and 41 s (bands at 93 k-points) on 16 vCPUs (AMD EPYC).", "Together these used 1.9 vCPU-hours."]}}